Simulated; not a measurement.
{"formula": "TaW", "space_group": "Imma", "property": "plasma frequency and Fermi velocity", "method": {"name": "r²SCAN", "program": "The DFT code and BoltzTraP2 26.3.1", "known_error": "In our tests on 28 metals, its plasma frequencies missed the measured ones by 13% in the median and were mostly too high, most of all in the magnets Fe and FeSn, at 1.7 and 2.6 times the measured."}, "notes": ["BoltzTraP2 interpolated the bands from 454 irreducible k-points. The sums over the Fermi surface are at 300 K, without spin–orbit coupling. The plasma frequency is Drude's, unscreened. All electrons are taken to have one mean free path λ, which isn't calculated. Correlations that make electrons heavier are left out."], "values": {"plasma_frequency_eV": 6.53, "rms_fermi_velocity_1e5_m_per_s": 6.44, "resistivity_times_mean_free_path_1e-16_ohm_m2": 8.2, "lowest_plasma_frequency_eV": 5.43, "highest_plasma_frequency_eV": 7.17, "resistivity_times_mean_free_path_along_best_axis_1e-16_ohm_m2": 6.78, "resistivity_times_mean_free_path_along_worst_axis_1e-16_ohm_m2": 11.0}, "structure": {"cell": {"a": 3.219, "b": 4.527, "c": 9.244}, "sites": [["Ta", "4e", 0, 0.25, 0.12], ["W", "4e", 0, 0.25, 0.6306]], "relaxed_in": "r²SCAN", "starting_structure": "a calculated one from the Open Quantum Materials Database"}, "ground_state": {"method": "r²SCAN", "program": "dft", "energy_above_hull_meV_per_atom": 0, "magnetic_order": "none"}, "notes_on_the_results": {"notes": ["The plasma frequency is 7.17 eV along a, 6.84 along b and 5.43 along c, with a root mean square of 6.53.", "The resistivity times λ is 6.78 × 10⁻¹⁶ Ω m² along a, 7.87 along b and 11.0 along c, with a harmonic mean of 8.20."]}, "run_times": {"this_property": ["r²SCAN single point with band energies, 3 runs (4 atoms, 648 k-points): from 7 s (bands at 320 k-points) to 13 s (bands at 454 k-points) on 4 vCPUs (AMD EPYC), summing to 29 s.", "BoltzTraP2, band interpolation and Boltzmann transport, 2 runs (4 atoms): 12 s (5 bands, 188 irreducible k-points) and 13 s (6 bands, 454 irreducible k-points) on 4 vCPUs (AMD EPYC).", "Together these used 3.6 vCPU-minutes."]}}